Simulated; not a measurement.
{"formula": "Fe2RuSi", "space_group": "Pmmm", "property": "band gap", "method": {"name": "HSE06, without phonons or spin–orbit coupling", "program": "dft", "known_error": "In our tests HSE06 closed several narrow gaps, of up to 0.3 eV, and an optical one of 0.75 eV. A zero can also be false where the real crystal has a lower symmetry."}, "notes": ["The remaining notes are on the crystal's structure and ground state.", "r²SCAN puts the magnetic metals Cr, Fe and Co too low in energy beside many of their compounds, so one that has been made can seem unstable, most of all where that element is among its competing phases.", "r²SCAN can give a metal moments that are too large, or that the real one lacks, and can choose the wrong order."], "caution": "The crystal's structure or ground state is in some doubt; see the notes after the results.", "structure": {"cell": {"a": 2.926, "b": 3.965, "c": 4.169}, "sites": [["Fe", "1a", 0, 0, 0], ["Fe", "1f", 0.5, 0.5, 0], ["Ru", "1d", 0.5, 0, 0.5], ["Si", "1g", 0, 0.5, 0.5]], "relaxed_in": "r²SCAN", "starting_structure": "a calculated one from the Alexandria database"}, "values": {"band_gap_eV": 0.0}, "ground_state": {"method": "r²SCAN", "program": "dft", "energy_above_hull_meV_per_atom": 72, "band_gap_eV": 0.0, "magnetic_order": "antiferromagnetic"}, "notes_on_the_results": {"notes": ["The remaining notes are on the crystal's structure and ground state.", "Another structure of this formula, one built by analogy in space group F-43m, lies 39 meV per atom below the crystal."]}, "run_times": {"this_property": ["HSE06 single point with band energies (8 atoms, 216 k-points, bands at 12 k-points, spin-polarised): 69 s on 16 vCPUs (Intel Xeon).", "HSE06 single point (8 atoms, 216 k-points, spin-polarised): 27 s on 16 vCPUs (Intel Xeon).", "Together these used 26 vCPU-minutes."]}}